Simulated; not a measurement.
{"formula": "Ta3FeRu2", "space_group": "Cmmm", "property": "Mössbauer parameters", "of": {"nucleus": "99Ru"}, "method": {"name": "r²SCAN", "program": "dft", "known_error": "In our tests its isomer shifts missed 11 measured ones by 0.06 mm/s on average, of a range of 1.9."}, "notes": ["The parameters are for atoms at rest. Velocities are for the γ ray of 89.4 keV. The coupling is eQVzz, for the excited level's tabulated quadrupole moment Q of +231 mb (Stone, IAEA, INDC(NDS)-0833, 2021). A site's number counts its element's sites in the structure's order.", "The hyperfine field rests on the calculated magnetic order, leaves out its orbital and dipolar parts, which can be as large, and isn't given as a value. In our tests on two oxides, with parallel spins, it was 0.9 and 2.9 times the measured one.", "The isomer shift is against Ru metal, from the density at the nucleus by a straight line that is fitted to the measured shifts of 11 sites. Four of those are complex ions, which we calculated in salts of our own choice. We haven't compared this nucleus's calculated couplings with measured ones.", "Spin–orbit coupling is left out, which can move the gradients at and beside Ta. In our tests it moved some heavy elements' by next to nothing, and Bi's in Bi₂Se₃ by over half.", "The gradients are those of the magnetic state, whose order, uneven filling of the orbitals or slight distortion can give a site a gradient or an asymmetry that the structure's symmetry forbids.", "The remaining notes are on the crystal's structure and ground state.", "r²SCAN puts the magnetic metals Cr, Fe and Co too low in energy beside many of their compounds, so one that has been made can seem unstable, most of all where that element is among its competing phases.", "r²SCAN can give a metal moments that are too large, or that the real one lacks, and can choose the wrong order."], "caution": "The crystal's structure or ground state is in some doubt; see the notes after the results.", "values": {"sites": {"Ru1": {"isomer_shift_mm_per_s": 0.2, "quadrupole_coupling_mm_per_s": 0.59, "Vzz_1e21_V_per_m2": 7.58, "asymmetry": 0.03, "Vzz_axis": "along c", "contact_hyperfine_field_T": null}, "Ru2": {"isomer_shift_mm_per_s": -0.09, "quadrupole_coupling_mm_per_s": 0.26, "Vzz_1e21_V_per_m2": 3.34, "asymmetry": 0.16, "Vzz_axis": "along c", "contact_hyperfine_field_T": null}, "Ru3": {"isomer_shift_mm_per_s": 0.05, "quadrupole_coupling_mm_per_s": -0.34, "Vzz_1e21_V_per_m2": -4.37, "asymmetry": 0.13, "Vzz_axis": "along c", "contact_hyperfine_field_T": null}}, "mean_isomer_shift_mm_per_s": 0.05}, "structure": {"cell": {"a": 4.396, "b": 13.212, "c": 6.344}, "sites": [["Ta", "4k", 0, 0, 0.2459], ["Ta", "8n", 0, 0.33, 0.24], ["Fe", "4i", 0, 0.1638, 0], ["Ru", "2b", 0.5, 0, 0], ["Ru", "2c", 0.5, 0, 0.5], ["Ru", "4j", 0, 0.1659, 0.5]], "relaxed_in": "r²SCAN", "starting_structure": "a calculated one from the Alexandria database"}, "ground_state": {"method": "r²SCAN", "program": "dft", "energy_above_hull_meV_per_atom": 23, "magnetic_order": "antiferromagnetic", "kind_of_order_is_decided_in_this_method": false}, "notes_on_the_results": {"notes": ["At Ru1 the calculation gives a contact hyperfine field of zero.", "At Ru2 the calculation gives a contact hyperfine field of zero.", "At Ru3 the calculation gives a contact hyperfine field of zero.", "By Löwdin's projections, Ru1's d orbitals hold 7.29 electrons, and dxy + dx²−y² − (dxz + dyz)/2 − dz² is −0.02, with z along the axis of Vzz; Ru2's d orbitals hold 7.36 electrons, and dxy + dx²−y² − (dxz + dyz)/2 − dz² is +0.04, with z along the axis of Vzz; Ru3's d orbitals hold 7.32 electrons, and dxy + dx²−y² − (dxz + dyz)/2 − dz² is +0.02, with z along the axis of Vzz. These counts move charge from anions to cations, so they compare only between sites with like neighbours, and to about 0.03 electron. A positive imbalance makes Vzz more positive, but uneven p orbitals, which aren't counted, often outweigh it.", "The remaining notes are on the crystal's structure and ground state.", "The magnetic order is undecided, since the lowest states are too close to rank with confidence."]}, "run_times": {"this_property": ["r²SCAN single point with electric field gradients, 2 runs (24 atoms, spin-polarised): 1.9 min (240 k-points) and 4.6 min (576 k-points) on 16 vCPUs (Intel Xeon).", "r²SCAN single point (24 atoms, 270 k-points, spin-polarised): 2.7 min on 16 vCPUs (Intel Xeon).", "Together these used 2.4 vCPU-hours."]}}